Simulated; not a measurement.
{"formula": "Hf3Ir5B2", "space_group": "P4/mbm", "property": "dilute substitutional solute", "of": {"solute": "Cu"}, "method": {"name": "r²SCAN supercell, relaxed in a fixed cell and corrected for its strain", "program": "dft", "known_error": "In pure non-magnetic metals, plain r²SCAN missed 22 measured heats of solution by 0.13 eV on average and up to 0.5, 32 changes of volume by 0.6 Å³ and up to 3.8, with transition metals' the worst, and 18 bindings with a vacancy by 0.07 eV and up to 0.2, and all three heats at saturation were 0.3 to 0.7 eV too high; no compound was checked."}, "notes": ["One atom of Cu took the place of one of B or Ir or Hf in a supercell of 60 atoms that repeats every 9.8 Å, and the atoms were relaxed in the fixed cell. Each of five unlike sites was calculated.", "An element's sites are numbered in the order in which the structure lists them.", "The values leave out spin–orbit coupling."], "values": {"heat_of_solution_from_its_element_eV": null, "heat_of_solution_at_saturation_eV": null, "change_of_volume_Å3_per_solute_atom": null}, "structure": {"cell": {"a": 9.236, "c": 3.376}, "sites": [["Hf", "2a", 0, 0, 0], ["Hf", "4g", 0.1761, 0.6761, 0], ["Ir", "2c", 0, 0.5, 0.5], ["Ir", "8j", 0.0727, 0.2202, 0.5], ["B", "4g", 0.3812, 0.8812, 0]], "relaxed_in": "r²SCAN", "starting_structure": "a measured one from the Crystallography Open Database"}, "ground_state": {"method": "r²SCAN", "program": "dft", "energy_above_hull_meV_per_atom": 83, "magnetic_order": "none"}, "notes_on_the_results": {"notes": ["With the Cu on B, a check fails. The crystal itself has a lower form, into which the defect lets it relax. With the atom put back, the supercell of 60 atoms relaxes to 8 meV per atom under the crystal, or 0.48 eV in all. There B has moved furthest, by 0.37 Å, and to within 0.1 Å the space group is C2. In a metal, so small a gain may come from the sampling of k-points. So the numbers below are only as calculated, and none counts as a value.", "Its heat of solution on B is −0.89 eV, counted from fcc Cu (space group Fm-3m), so dissolving it gives off heat. By these energies the host lies above a mixture of other phases, and so can't grow in equilibrium. The conditions that those would set stand in for its growth, with a chemical potential, counted from the element at 0 K, of −0.94 eV for B. The heat would be 0.37 eV on Ir1, 0.62 eV on Hf1, 0.68 eV on Ir2 and 1.08 eV on Hf2. None of the compounds of Cu that were calculated would form first in that growth, so the heat at saturation is the same. With little or no cost even then, it may dissolve far beyond the dilute limit, or form a compound that isn't listed. The host lies 83 meV per atom above its competing phases of other formulas, and is taken as level with them for the chemical potentials, which is a convention: setting them by the host and some of those phases could move a heat by many times that much.", "With the Cu on B, relaxing moves the nearest atoms: 6 Ir by 0.23 Å outwards on average; 1 Hf by 0.06 Å inwards. The Cu stays on the site, and as nearest neighbours has 6 Ir at 2.49 to 2.55 Å, 3 Hf at 2.61 to 2.69 Å and 1 B at 2.92 Å. By the cell's stress and the host's bulk modulus, each atom of Cu would swell the crystal by 5.7 Å³, or 40% of a mean atom's volume. For the fixed cell's strain, 0.02 eV has been taken off its energy there. The solute is set against the supercell relaxed without it, which lies 0.48 eV under the undistorted crystal. The Cu has next to no moment.", "With the Cu on Ir1, a check fails. The crystal itself has a lower form, into which the defect lets it relax. With the atom put back, the supercell of 60 atoms relaxes to 9 meV per atom under the crystal, or 0.53 eV in all. There B has moved furthest, by 0.37 Å, and to within 0.1 Å the space group is C2. In a metal, so small a gain may come from the sampling of k-points. It seems to shift the Fermi level of so small a supercell, which can make its energy far too high. With the Cu on Hf1, a check fails. The crystal itself has a lower form, into which the defect lets it relax. With the atom put back, the supercell of 60 atoms relaxes to 8 meV per atom under the crystal, or 0.47 eV in all. There B has moved furthest, by 0.40 Å, and to within 0.1 Å the space group is P-1. In a metal, so small a gain may come from the sampling of k-points. With the Cu on Ir2, a check fails. The crystal itself has a lower form, into which the defect lets it relax. With the atom put back, the supercell of 60 atoms relaxes to 10 meV per atom under the crystal, or 0.58 eV in all. There B has moved furthest, by 0.42 Å, and to within 0.1 Å the space group is C2. In a metal, so small a gain may come from the sampling of k-points. With the Cu on Hf2, a check fails. The crystal itself has a lower form, into which the defect lets it relax. With the atom put back, the supercell of 60 atoms relaxes to 8 meV per atom under the crystal, or 0.48 eV in all. There B has moved furthest, by 0.38 Å, and to within 0.1 Å the space group is P1. In a metal, so small a gain may come from the sampling of k-points. It seems to shift the Fermi level of so small a supercell, which can make its energy far too high. That bears only on a much dearer site's figure.", "No site between the atoms was calculated. Each cell was relaxed again after the Cu had been pushed 0.3 Å off its place, so that no symmetry could hold it. That lowered the cell's energy by 0.39 eV for the lone Cu on Ir1 and 0.36 eV for the lone Cu on Hf2, and the results above are for those forms. That relaxation also gained 0.08 eV for the lone Cu on Ir2, but a later run or check failed there, so the results above leave that out. A lower form may still have been missed. Zero-point motion and the entropy of vibrations are left out."]}, "run_times": {"this_property": ["Choice of a supercell: 2 s on 16 vCPUs (AMD EPYC).", "r²SCAN single point, 30 runs: from 26 s (20 atoms, 525 k-points) to 13 min (60 atoms, 175 k-points) on 16 vCPUs, summing to 2.0 h.", "r²SCAN relaxation in a fixed cell, 19 runs (60 atoms, 18 k-points): from 42 s (9 steps) to 5.2 min (13 steps) on 16 vCPUs, summing to 43 min.", "Together these used 43 vCPU-hours.", "Its runs, timed or not, include those on the perfect crystal, but not any shared ones behind its elements' energies and its competing phases."]}}